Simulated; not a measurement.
{"formula": "PtCrTaO6", "space_group": "P4_2nm", "property": "infrared spectrum", "method": {"name": "PBEsol+U (U = 2.8 eV on Cr), from the harmonic vibrations at Γ and the Born charges", "program": "dft", "known_error": "In our tests of r²SCAN on 200 measured infrared and Raman lines of 41 crystals, half of the frequencies were within 1.6% and nine in ten within 7%, soft ones worst, but no intensity was compared with a measurement; none of those tests was in PBEsol+U."}, "notes": ["By symmetry, the optical modes are 3B1 + 9B2, seen in Raman spectra alone; 8A1 + 14E, seen in both Raman and infrared spectra; and 3A2, seen in neither.", "The magnetic order has less symmetry than the atoms, and the modes are averaged over its domains, so any splitting that it causes is left out.", "The lines are at their harmonic, transverse frequencies. Stability away from Γ wasn't calculated. Only some are described one by one, mostly the strongest. Intensities are areas, averaged over directions and for a mole of the formula as it's written. A relative one has the largest as 100, and is null where symmetry forbids the line. Brackets give the direction of the field that is absorbed. Only the main shares of the kinetic energy are given. A line with no motion named may still stretch bonds.", "The values leave out spin–orbit coupling.", "The remaining notes are on the crystal's structure and ground state.", "In our tests on oxides, the gap in r²SCAN with a U missed measured ones by 0.5 eV on average, and was about as often too wide as too narrow.", "r²SCAN+U can choose the wrong magnetic order, or give one to a crystal that really has none."], "caution": "Some of these results are doubtful; see the notes after them.", "structure": {"cell": {"a": 4.622, "c": 9.184}, "sites": [["Pt", "2a", 0, 0, 0], ["Cr", "2a", 0, 0, 0.3341], ["Ta", "2a", 0, 0, 0.6657], ["O", "4c", 0.1934, 0.1934, 0.1695], ["O", "4c", 0.1952, 0.1952, 0.5031], ["O", "4c", 0.1972, 0.1972, 0.8291]], "relaxed_in": "r²SCAN+U (U = 1 eV on Cr)", "starting_structure": "a calculated one from the Alexandria database"}, "values": {"infrared_active_lines": 22, "strongest_line_cm-1": 642, "its_intensity_km_per_mol": 2203, "total_intensity_km_per_mol": 8984, "highest_polar_longitudinal_frequency_cm-1": 819, "lines": [{"frequency_cm-1": 85, "symmetry": "E (⊥ c)", "relative_intensity": 0, "raman_active": true, "kinetic_energy": "Ta 72%, Pt 17%"}, {"frequency_cm-1": 175, "symmetry": "E (⊥ c)", "relative_intensity": 19, "raman_active": true, "kinetic_energy": "Ta 59%, Pt 30%"}, {"frequency_cm-1": 196, "symmetry": "A1 (∥ c)", "relative_intensity": 18, "raman_active": true, "kinetic_energy": "Ta 59%, Pt 32%"}, {"frequency_cm-1": 339, "symmetry": "E (⊥ c)", "relative_intensity": 26, "raman_active": true, "kinetic_energy": "O 61%, Cr 34%"}, {"frequency_cm-1": 480, "symmetry": "A1 (∥ c)", "relative_intensity": 91, "raman_active": true, "kinetic_energy": "O 74%, Cr 19%", "motion": "stretches Cr–O"}, {"frequency_cm-1": 551, "symmetry": "A1 (∥ c)", "relative_intensity": 14, "raman_active": true, "kinetic_energy": "O 93%", "motion": "stretches Cr–O"}, {"frequency_cm-1": 567, "symmetry": "E (⊥ c)", "relative_intensity": 95, "raman_active": true, "kinetic_energy": "O 92%", "motion": "stretches Cr–O"}, {"frequency_cm-1": 642, "symmetry": "E (⊥ c)", "relative_intensity": 100, "raman_active": true, "kinetic_energy": "O 96%", "motion": "stretches Ta–O"}, {"frequency_cm-1": 650, "symmetry": "A1 (∥ c)", "relative_intensity": 14, "raman_active": true, "kinetic_energy": "O 98%", "motion": "stretches Ta–O and Cr–O"}, {"frequency_cm-1": 819, "symmetry": "B2", "relative_intensity": null, "raman_active": true, "kinetic_energy": "O 99%", "motion": "stretches Ta–O"}], "all_absorbing_lines_cm-1": [85, 153, 175, 196, 245, 279, 299, 311, 329, 339, 432, 480, 516, 521, 551, 567, 568, 642, 650, 661, 736, 818], "their_relative_intensities": [0, 0, 19, 18, 2, 2, 0, 0, 2, 26, 1, 91, 1, 0, 14, 95, 4, 100, 14, 13, 3, 1]}, "ground_state": {"method": "r²SCAN+U", "program": "dft", "energy_above_hull_meV_per_atom": 13, "magnetic_order": "antiferromagnetic"}, "notes_on_the_results": {"notes": ["Perturbation theory here doesn't take r²SCAN+U with spin, so the crystal was relaxed again in PBEsol+U, with a U of 2.8 eV on Cr. These results are for that crystal, and the structure that is given is the one from which it began. The new cell is 0.6% smaller, and its gap on the k-mesh is 0.98 eV.", "The second strongest line, at 567 cm⁻¹, is 95% as strong as the strongest, so a small error could make them change places.", "The Born charges, as means over directions and each element's atoms, are 2.97 for Pt, 3.35 for Cr, 7.47 for Ta and −2.30 for O."]}, "run_times": {"this_property": ["PBEsol+U single point (36 atoms, 24 k-points, spin-polarised): 59 s on 4 vCPUs (Intel Xeon).", "PBEsol+U single point, 2 runs (36 atoms, 96 k-points, spin-polarised): 51 to 90 s each on 16 vCPUs (AMD EPYC).", "PBEsol+U relaxation (36 atoms, 60 k-points, spin-polarised, 6 steps): 2.4 min on 16 vCPUs (Intel Xeon).", "PBEsol+U single point with band energies, 3 runs (36 atoms, 96 k-points, spin-polarised): from 2.6 min (bands at 15 k-points) to 4.3 min (bands at 86 k-points) on 16 vCPUs, summing to 9.5 min.", "PBEsol+U DFPT Γ-point phonons, permittivity and Born charges with their ground state (36 atoms, 72 k-points, 288-point k-mesh for the field's response in a reduced basis, spin-polarised): 81 min on 32 vCPUs (AMD EPYC).", "Together these used 47 vCPU-hours."]}}